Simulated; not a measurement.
{"formula": "Mg2PdPt5", "space_group": "Pbam", "property": "optical response and colour of a metal", "method": {"name": "r²SCAN", "program": "dft", "known_error": "In our tests on 21 metals, its reflectance near 633 nm missed the measured one by 4 percentage points in the median, but by 19 to 28 in copper, TiN and AuAl₂, and in an earlier test by 38 in VN."}, "notes": ["The spectrum is that of independent particles, without local fields or spin–orbit coupling. The free electrons' damping isn't calculated, but taken as 0.1 eV. The transitions between bands are smeared by 0.1 eV, and their lifetimes, which would smooth peaks and dips, are left out.", "A reflectance is a flat surface's at normal incidence, and the colour is that of its mirror reflection in daylight. They and ε are means over polarisations. The film is free-standing and has that mean ε, and the sunlight is AM1.5G. The sphere is far smaller than the wavelength, and a value for a range is a mean over photon energy. The dip is the lowest clear local minimum from 390 to 750 nm, and its place is only rough.", "The lowest plasmon is taken as the first energy at which ε₁ rises through zero with an ε₂ under 2, or under 5 if that zero is sharp. The strongest peak of energy loss can lie far higher. Over 8 eV ε₁ often grazes zero, so the plasmon can be many eV wide, and another zero could have counted. Its energy hasn't been tested against measurement."], "values": {"unscreened_plasma_energy_of_free_electrons_eV": 5.3, "least_unscreened_plasma_energy_over_polarisations_eV": 5.05, "polarisation_of_plasmon_and_onset": "none, as they are those of the mean ε", "lowest_plasmon_eV": 19.92, "interband_onset_eV": null, "reflectance_percent": {"450 nm": 64, "550 nm": 65, "633 nm": 63, "650 nm": 64}, "permittivity_at_633_nm": {"ε1": -8.2, "ε2": 22}, "dip_in_reflectance": {"wavelength_nm": 620, "reflectance_percent": 63}, "interband_ε2": {"0.5 eV": 53, "0.75 eV": 40, "1 eV": 39, "1.25 eV": 32, "1.5 eV": 30, "2 eV": 22, "3 eV": 11, "5 eV": 4.7}, "plasmonic_quality_−ε1/ε2_at_633_nm": 0.38, "colour_CIELAB": {"L*": 85, "a*": -3, "b*": 1, "C*": 3}, "sunlight_absorbed_by_an_opaque_piece_percent": 30, "daylight_through_a_10_nm_film_percent": 18, "width_of_hyperbolic_range_eV": 0.0, "absorption_of_a_small_sphere_in_water_um2_per_um3": {"400 to 700 nm": 15, "700 to 1350 nm": 3.8}, "mean_interband_ε2_from_800_to_2500_nm": 37}, "structure": {"cell": {"a": 5.557, "b": 11.108, "c": 3.932}, "sites": [["Mg", "4g", 0.2441, 0.1236, 0], ["Pd", "2b", 0, 0, 0.5], ["Pt", "2d", 0, 0.5, 0.5], ["Pt", "4g", 0.245, 0.3736, 0], ["Pt", "4h", 0.0084, 0.7491, 0.5]], "relaxed_in": "r²SCAN", "starting_structure": "a calculated one from the Alexandria database"}, "ground_state": {"method": "r²SCAN", "program": "dft", "energy_above_hull_meV_per_atom": 1, "magnetic_order": "none"}, "notes_on_the_results": {"notes": ["The free electrons' plasma energy is 5.30 eV (5.5 along a, 5.3 along b and 5.1 along c). The mean ε₁ first rises through zero at 7.19 eV, but with an ε₂ of 3.7 that is too damped to count as a plasmon. With such a loss a zero counts only if its width is under a fifth of its energy, and this one's width is more than that energy. The lowest zero that is sharp, or has little loss, is the plasmon at 19.92 eV.", "The mean ε₂ of the transitions between bands is already over 1 at 0.3 eV, the lowest energy that is looked at, so no onset is given. A clear window, in which it stays under 1 just above the plasmon, is looked for only where the plasmon lies under 5 eV.", "The absorption of a small sphere of it in water has no strong, clear peak between 0.5 and 5 eV, but rises to 91 μm² per μm³ by 5 eV. The sphere's plasmon needs ε₁ near −3.5 and a small ε₂.", "From 7.10 eV to 7.43 eV, ε₁ is negative for one polarisation and positive for another, and that is the widest of several such stretches. But to count as hyperbolic it has to be larger in size than ε₂ in both, and no such range is 0.05 eV wide. Within that stretch it comes nearest at 7.26 eV, where ε is 0.13 + 3.7i along a, 0.15 + 3.7i along b and −0.15 + 3.6i along c."]}, "run_times": {"this_property": ["r²SCAN single point with independent-particle optics (16 atoms, 252 k-points, 126-point k-mesh for the optics, 266 bands, k·p interpolation between the k-points): 5.0 min on 4 vCPUs (Intel Xeon)."]}}